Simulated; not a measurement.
{"formula": "Tl2Ba2CaCu2O8", "space_group": "I4/mmm", "property": "magnetic order and moments", "units": {"net spin moment": "μB per formula unit", "spin moment of Cu": "μB"}, "notes": ["An atom's calculated moment is the spin within a sphere whose radius is about 0.4 of its shortest bond. That isn't what is measured: in an ionic crystal it leaves out part of the ion's spin, a tenth in one test. So no difference from a measured moment is worked out.", "A hybrid's magnetic order is among a few collinear orders from r²SCAN's search.", "A ground state's net spin moment is of the spins alone.", "A ground state's spin moment of Cu is of the spin within an atomic sphere.", "A ground state's magnetic order is among collinear orders.", "The starting structure is a calculated one from the Materials Project, with 15 atoms in the primitive cell.", "The ground states with a U are in r²SCAN+U (U = 3 eV on Cu).", "Each ground state has the lowest of a few collinear magnetic orders, which needn't be the real crystal's.", "A method without structure_from relaxed the crystal itself. Its time sums all of its runs on this crystal, with any search of magnetic orders. A method with structure_from starts from that ground state, whose runs its time leaves out, and so does one with relaxed_again_from, which then relaxes the crystal by its own method. Runs on elements and free atoms, which many crystals share, are mostly left out too. Machines differ, so like runs' times can differ severalfold. K-points are counted before symmetry."], "notes_on_several_methods": [{"methods": ["LAK", "MS2", "r²SCAN", "r²SCAN+D3", "r²SCAN+D4", "r²SCAN+rVV10", "SCAN"], "note": "The ground state's runs didn't search the filling of the open d or f shell, so a state of lower energy, perhaps with a gap, may have been missed."}], "calculated": {"the local density approximation": [{"method": "LDA", "program": "our DFT code", "values": {"magnetic order": "none", "net spin moment": 0.0, "spin moment of Cu": 0.0}, "vCPU_hours": 0.65, "longest_run": "Our DFT code, LDA single point (30 atoms, 64 k-points, spin-polarised, light settings): 52 s on 4 vCPUs (Intel Xeon)"}], "GGAs": [{"method": "AM05", "program": "VASP 6.6.1", "values": {"magnetic order": "none", "net spin moment": 0.0, "spin moment of Cu": 0.0}}, {"method": "BLYP", "program": "our DFT code", "values": {"magnetic order": "none", "net spin moment": 0.0, "spin moment of Cu": 0.0}, "vCPU_hours": 1.2, "longest_run": "Our DFT code, BLYP single point (30 atoms, 64 k-points, spin-polarised, light settings): 68 s on 4 vCPUs (Intel Xeon)"}, {"method": "PBE", "program": "our DFT code", "values": {"magnetic order": "none", "net spin moment": 0.0, "spin moment of Cu": 0.0}, "vCPU_hours": 1.2, "longest_run": "Our DFT code, PBE single point (30 atoms, 64 k-points, spin-polarised, light settings): 66 s on 4 vCPUs (Intel Xeon)"}, {"method": "PBEsol", "program": "our DFT code", "values": {"magnetic order": "none", "net spin moment": 0.0, "spin moment of Cu": 0.0}, "vCPU_hours": 0.67, "longest_run": "Our DFT code, PBEsol single point (30 atoms, 64 k-points, spin-polarised, light settings): 59 s on 16 vCPUs (Intel Xeon)"}, {"method": "revPBE", "program": "our DFT code", "values": {"magnetic order": "none", "net spin moment": 0.0, "spin moment of Cu": 0.0}, "vCPU_hours": 1.3, "longest_run": "Our DFT code, revPBE single point (30 atoms, 200 k-points, spin-polarised): 94 s on 16 vCPUs (Intel Xeon)"}, {"method": "RPBE", "program": "our DFT code", "values": {"magnetic order": "none", "net spin moment": 0.0, "spin moment of Cu": 0.0}, "vCPU_hours": 1.4, "longest_run": "Our DFT code, RPBE single point (30 atoms, 200 k-points, spin-polarised): 1.7 min on 16 vCPUs (Intel Xeon)"}], "GGAs with dispersion forces": [{"method": "BEEF-vdW", "program": "VASP 6.6.1", "values": {"magnetic order": "none", "net spin moment": 0.0, "spin moment of Cu": 0.0}}, {"method": "optB86b-vdW", "program": "VASP 6.6.1", "values": {"magnetic order": "none", "net spin moment": 0.0, "spin moment of Cu": 0.0}}, {"method": "optB88-vdW", "program": "VASP 6.6.1", "values": {"magnetic order": "none", "net spin moment": 0.0, "spin moment of Cu": 0.0}}, {"method": "PBE+D3", "program": "our DFT code", "values": {"magnetic order": "none", "net spin moment": 0.0, "spin moment of Cu": 0.0}, "vCPU_hours": 1.0, "longest_run": "Our DFT code, PBE+D3 single point (30 atoms, 64 k-points, spin-polarised, light settings): 50 s on 4 vCPUs (Intel Xeon)"}, {"method": "rev-vdW-DF2", "program": "VASP 6.6.1", "values": {"magnetic order": "none", "net spin moment": 0.0, "spin moment of Cu": 0.0}}, {"method": "revPBE+D3", "program": "our DFT code", "values": {"magnetic order": "none", "net spin moment": 0.0, "spin moment of Cu": 0.0}, "vCPU_hours": 0.93, "longest_run": "Our DFT code, revPBE+D3 single point (30 atoms, 64 k-points, spin-polarised, light settings): 61 s on 4 vCPUs (Intel Xeon)"}, {"method": "rVV10", "program": "VASP 6.6.1", "values": {"magnetic order": "none", "net spin moment": 0.0, "spin moment of Cu": 0.0}}, {"method": "vdW-DF-cx", "program": "VASP 6.6.1", "values": {"magnetic order": "none", "net spin moment": 0.0, "spin moment of Cu": 0.0}}, {"method": "vdW-DF2", "program": "VASP 6.6.1", "values": {"magnetic order": "none", "net spin moment": 0.0, "spin moment of Cu": 0.0}}, {"method": "vdW-DF3-opt2", "program": "VASP 6.6.1", "values": {"magnetic order": "none", "net spin moment": 0.0, "spin moment of Cu": 0.0}}], "meta-GGAs": [{"method": "LAK", "program": "VASP 6.6.1", "qualified_as": {"net spin moment": "in its own antiferromagnetic order"}, "values": {"magnetic order": "antiferromagnetic", "net spin moment": 0.0, "spin moment of Cu": 0.54}}, {"method": "MS2", "program": "VASP 6.6.1", "qualified_as": {"net spin moment": "in its own antiferromagnetic order"}, "notes": ["In our tests on magnetic metals, MS2's runs in VASP on one structure settled in states up to 0.17 eV per atom apart."], "values": {"magnetic order": "antiferromagnetic", "net spin moment": 0.0, "spin moment of Cu": 0.53}}, {"method": "revTPSS", "program": "VASP 6.6.1", "values": {"magnetic order": "none", "net spin moment": 0.0, "spin moment of Cu": 0.0}}, {"method": "r²SCAN", "program": "our DFT code", "qualified_as": {"net spin moment": "in its own antiferromagnetic order"}, "values": {"magnetic order": "antiferromagnetic", "net spin moment": 0.0, "spin moment of Cu": 0.44}, "vCPU_hours": 9.0, "longest_run": "Our DFT code, r²SCAN relaxation (30 atoms, 196 k-points, spin-polarised, 7 steps): 12 min on 32 vCPUs (Intel Xeon)"}, {"method": "r²SCAN", "program": "VASP 6.6.1", "qualified_as": {"net spin moment": "in its own antiferromagnetic order"}, "values": {"magnetic order": "antiferromagnetic", "net spin moment": 0.0, "spin moment of Cu": 0.45}}, {"method": "r²SCAN+D3", "program": "our DFT code", "qualified_as": {"net spin moment": "in its own antiferromagnetic order"}, "values": {"magnetic order": "antiferromagnetic", "net spin moment": 0.0, "spin moment of Cu": 0.43}, "vCPU_hours": 8.7, "longest_run": "Our DFT code, r²SCAN+D3 relaxation (30 atoms, 196 k-points, spin-polarised, 8 steps): 11 min on 32 vCPUs (AMD EPYC)"}, {"method": "r²SCAN+D4", "program": "our DFT code", "qualified_as": {"net spin moment": "in its own antiferromagnetic order"}, "values": {"magnetic order": "antiferromagnetic", "net spin moment": 0.0, "spin moment of Cu": 0.43}, "vCPU_hours": 12, "longest_run": "Our DFT code, r²SCAN+D4 relaxation (30 atoms, 196 k-points, spin-polarised, 8 steps): 17 min on 32 vCPUs (Intel Xeon)"}, {"method": "r²SCAN+rVV10", "program": "our DFT code", "qualified_as": {"net spin moment": "in its own antiferromagnetic order"}, "values": {"magnetic order": "antiferromagnetic", "net spin moment": 0.0, "spin moment of Cu": 0.42}, "vCPU_hours": 17, "longest_run": "Our DFT code, r²SCAN+rVV10 relaxation (30 atoms, 96 k-points, spin-polarised, 8 steps): 20 min on 32 vCPUs (Intel Xeon)"}, {"method": "SCAN", "program": "VASP 6.6.1", "qualified_as": {"net spin moment": "in its own antiferromagnetic order"}, "values": {"magnetic order": "antiferromagnetic", "net spin moment": 0.0, "spin moment of Cu": 0.52}}], "functionals with a Hubbard U": [{"method": "r²SCAN+U", "program": "our DFT code", "qualified_as": {"net spin moment": "in its own antiferromagnetic order"}, "values": {"magnetic order": "antiferromagnetic", "net spin moment": 0.0, "spin moment of Cu": 0.55}, "vCPU_hours": 2.9, "longest_run": "Our DFT code, r²SCAN+U search for the lowest filling of the orbitals (15 atoms, 25 k-points, spin-polarised, light settings): 3.1 min on 4 vCPUs (AMD EPYC)"}], "hybrid functionals": [{"method": "B3LYP", "program": "our DFT code", "qualified_as": {"magnetic order": "its energy against the other sort of order wasn't established", "net spin moment": "in its own antiferromagnetic order"}, "values": {"magnetic order": "antiferromagnetic", "net spin moment": 0.0, "spin moment of Cu": 0.6}, "vCPU_hours": 404, "longest_run": "Our DFT code, B3LYP relaxation, unfinished (30 atoms, 32 k-points, spin-polarised): 10 h on 32 vCPUs (Intel Xeon)"}, {"method": "HSE06", "program": "our DFT code", "qualified_as": {"magnetic order": "its energy against the other sort of order wasn't established", "net spin moment": "in its own antiferromagnetic order"}, "values": {"magnetic order": "antiferromagnetic", "net spin moment": 0.0, "spin moment of Cu": 0.65}, "vCPU_hours": 648, "longest_run": "Our DFT code, HSE06 relaxation, unfinished (30 atoms, 32 k-points, spin-polarised): 10 h on 32 vCPUs (Intel Xeon)"}, {"method": "HSE06+D3", "program": "our DFT code", "qualified_as": {"magnetic order": "its energy against the other sort of order wasn't established", "net spin moment": "in its own antiferromagnetic order"}, "values": {"magnetic order": "antiferromagnetic", "net spin moment": 0.0, "spin moment of Cu": 0.65}, "vCPU_hours": 95, "longest_run": "Our DFT code, HSE06+D3 single point (15 atoms, 64 k-points): 65 min on 16 vCPUs (Intel Xeon)"}, {"method": "HSEsol", "program": "our DFT code", "qualified_as": {"magnetic order": "its energy against the other sort of order wasn't established", "net spin moment": "in its own antiferromagnetic order"}, "values": {"magnetic order": "antiferromagnetic", "net spin moment": 0.0, "spin moment of Cu": 0.63}, "vCPU_hours": 298, "longest_run": "Our DFT code, HSEsol relaxation (30 atoms, 32 k-points, spin-polarised, 8 steps): 6.4 h on 32 vCPUs (Intel Xeon)"}, {"method": "PBE0", "program": "our DFT code", "qualified_as": {"magnetic order": "its energy against the other sort of order wasn't established", "net spin moment": "in its own antiferromagnetic order"}, "values": {"magnetic order": "antiferromagnetic", "net spin moment": 0.0, "spin moment of Cu": 0.65}, "vCPU_hours": 407, "longest_run": "Our DFT code, PBE0 relaxation, unfinished (30 atoms, 32 k-points, spin-polarised): 10 h on 32 vCPUs (Intel Xeon)"}, {"method": "r²SCAN0", "program": "our DFT code", "qualified_as": {"net spin moment": "in its own antiferromagnetic order"}, "values": {"magnetic order": "antiferromagnetic", "net spin moment": 0.0, "spin moment of Cu": 0.71}, "vCPU_hours": 78, "longest_run": "Our DFT code, r²SCAN0 single point (15 atoms, 64 k-points): 69 min on 16 vCPUs (AMD EPYC)"}, {"method": "r²SCANh", "program": "our DFT code", "qualified_as": {"magnetic order": "its energy against the other sort of order wasn't established", "net spin moment": "in its own antiferromagnetic order"}, "values": {"magnetic order": "antiferromagnetic", "net spin moment": 0.0, "spin moment of Cu": 0.6}, "vCPU_hours": 210, "longest_run": "Our DFT code, r²SCANh relaxation (30 atoms, 32 k-points, spin-polarised, 9 steps): 4.4 h on 32 vCPUs (AMD EPYC)"}]}, "without_a_value": [{"methods": ["OFR2 in VASP"], "why": "Our set-up doesn't run it."}]}